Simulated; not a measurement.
{"material": "PtAl₂ on InAlAs₂(110)", "family": "metallic compounds on III–V and II–VI semiconductors", "design": {"semiconductor": "InAlAs2", "face": "(110)", "contact": "PtAl2"}, "name": "PtAl₂ on InAlAs₂(110)", "semiconductor": "InAlAs2", "semiconductor_face": "(110)", "contact": "PtAl2", "contact_structure": "relaxed from COD 9009032", "contact_space_group": "Fm-3m", "spin": "none, so any magnetic order is left out", "terminating_element": null, "segregated_element": null, "method": "Periodic cells of alternating semiconductor and contact, each with two interfaces and its own orientation of the contact, which takes the strain. The learned potential PET-MAD chose each cell's endings and arrangement. Our DFT code then relaxed all but the semiconductor's middle in r²SCAN (PAW, 480 eV). A barrier joins r²SCAN's Fermi level to the bulk's HSE06 band edges through the electrostatic potential in that middle, with spin–orbit coupling in the valence edge. It and the interface energy are means of the cell's two interfaces. The interface energy is against the bulk semiconductor and the strained contact, whose strain energy is the learned potential's, at the chemical potentials given, which are in the middle of any range that is left free, and against the pure element for any added atoms. That with no reservoir has each cell at the potentials that favour it least, of those that the two crystals allow with the difference between the two mixed elements held as given. A relaxation has settled once its forces are under 0.12 eV/Å and the next step promises under 0.03 eV, or once they are under 0.35 eV/Å and two steps have gained under 0.03 eV.", "check_against_measurements": {"summary": "This method failed its comparison with measurements on such contacts. Against 47 published barriers of cleanly laid contacts on III–V crystals, nearly all pure metals and two on an antimony-covered face, it was 0.30 eV off (root mean square), and 0.19 eV too low on average. The difference between two contacts on one crystal was 0.22 eV off, which is worse than the 0.17 eV of predicting none, though the difference between two semiconductors under one metal did beat that. These compounds, the ordered alloys and interface energies are unchecked. So these values are this method's, and aren't known to be a real contact's.", "properties": {}}, "notes": ["arsenic's chemical potential is against its layers as r²SCAN relaxed them, which lie much further apart than in grey arsenic", "every interface is clean and at 0 K; the search lets the outer 3 to 4 Å of each crystal mix, which for a reactive metal can take up most or all of the contact, as that may be only 11 Å thick", "the search is short and can miss the lowest arrangement, and the barriers have no image lowering or band bending", "the k-mesh is shifted to leave out the zone's centre, so states at a band's very edge aren't sampled; a negative barrier means that the Fermi level lies in the band, and its size is rough", "VASP supplied the band edges' small steps from the k-mesh to the true extrema, and the spin–orbit shift", "the two mixed elements' chemical potentials differ as the energies of formation of InAs and AlAs do, or as nearly as the contact allows", "InAlAs₂ is an ordered crystal, which stands for the alloy with equal parts"], "electron_barrier_eV": 0.52, "hole_barrier_eV": 0.84, "hse06_band_gap_eV": 1.36, "interface_energy_J_per_m2": 0.77, "interface_energy_with_no_reservoir_J_per_m2": 0.77, "values_are": "means over the cells", "cells_without_a_result": 0, "barrier_standard_error_eV": 0.1, "barrier_standard_error_is": "from the 0.14 eV by which such a contact's cells usually scatter", "chemical_potentials_against_the_elements_eV": {"In": -0.37, "Al": -0.85, "As": -0.37, "Pt": -1.2}, "cells": [{"contact_face": "(110)", "contact_strains_percent": [-0.1, -0.5], "area_angstrom2": 49.0, "formula": "Al42As26In12Pt14", "electron_barrier_eV": 0.5, "hole_barrier_eV": 0.86, "interface_energy_J_per_m2": 0.58, "k_mesh": [4, 4, 1], "largest_force_eV_per_angstrom": 0.035, "relaxation_settled": true, "thickest_mixed_layer_angstrom": 0.0, "contact_atoms": 42, "contact_atoms_over_3.6_angstrom_from_the_semiconductors": 30, "structure_from_the_learned_potential": {"lattice_angstrom": [[4.156, 5.901, 0.0], [-4.156, 5.901, 0.0], [-0.021, 5.899, 41.722]], "species": ["Al", "Al", "Pt", "Pt", "Al", "Al", "Pt", "Pt", "Al", "Al", "Al", "Al", "Al", "Al", "As", "As", "As", "As", "In", "In", "Al", "Al", "As", "As", "As", "As", "In", "In", "Al", "As", "Al", "As", "As", "As", "In", "In", "Al", "As", "Al", "As", "As", "As", "In", "In", "Al", "As", "Al", "As", "As", "As", "In", "In", "Al", "Al", "As", "As", "As", "As", "In", "In", "Al", "Al", "As", "As", "Pt", "Pt", "Al", "Al", "Al", "Al", "Al", "Al", "Pt", "Pt", "Al", "Al", "Al", "Al", "Al", "Al", "Pt", "Pt", "Al", "Al", "Al", "Al", "Pt", "Pt", "Al", "Al", "Al", "Al", "Pt", "Pt"], "cartesian_positions_angstrom": [[0.008, 11.603, -15.672], [0.008, 5.702, -15.672], [2.085, 7.161, -15.605], [-2.071, 7.161, -15.605], [0.007, 2.757, -15.574], [0.007, 8.659, -15.574], [0.009, 10.246, -13.552], [0.009, 4.345, -13.552], [2.088, 5.702, -13.568], [-2.068, 5.702, -13.568], [2.087, 8.738, -13.56], [-2.068, 8.737, -13.56], [0.01, 11.712, -11.491], [0.01, 5.81, -11.491], [2.088, 7.309, -11.468], [-2.068, 7.309, -11.469], [0.007, 4.572, -9.352], [0.007, 10.473, -9.352], [2.084, 8.884, -9.324], [-2.072, 8.884, -9.324], [0.002, 11.798, -7.26], [0.002, 5.897, -7.26], [2.081, 7.241, -7.283], [-2.075, 7.241, -7.283], [0.0, 10.455, -5.194], [0.0, 4.554, -5.194], [2.078, 2.951, -5.194], [2.078, 8.852, -5.194], [4.156, 5.901, -3.117], [-2.078, 7.249, -3.117], [0.0, 5.901, -3.117], [2.078, 7.249, -3.117], [0.0, 10.455, -1.039], [0.0, 4.554, -1.039], [2.078, 2.951, -1.039], [2.078, 8.852, -1.039], [4.156, 5.901, 1.039], [-2.078, 7.249, 1.039], [0.0, 5.901, 1.039], [2.078, 7.249, 1.039], [0.0, 10.455, 3.117], [0.0, 4.554, 3.117], [2.078, 2.951, 3.117], [2.078, 8.852, 3.117], [4.156, 5.901, 5.194], [-2.078, 7.249, 5.194], [0.0, 5.901, 5.194], [2.078, 7.249, 5.194], [-0.002, 4.548, 7.273], [-0.002, 10.449, 7.273], [2.075, 8.849, 7.268], [-2.081, 8.849, 7.268], [-0.006, 11.795, 9.337], [-0.006, 5.894, 9.337], [-2.083, 7.238, 9.358], [2.072, 7.238, 9.358], [-0.006, 10.468, 11.429], [-0.006, 4.567, 11.429], [2.071, 8.879, 11.402], [-2.085, 8.879, 11.402], [-0.008, 5.802, 13.568], [-0.008, 11.703, 13.568], [2.07, 7.3, 13.547], [-2.086, 7.3, 13.547], [-0.011, 4.334, 15.628], [-0.011, 10.235, 15.628], [2.067, 5.693, 15.646], [-2.088, 5.693, 15.646], [2.068, 8.727, 15.635], [-2.088, 8.727, 15.635], [-0.012, 8.651, 17.648], [-0.012, 2.75, 17.648], [-2.09, 7.153, 17.686], [2.065, 7.153, 17.686], [-0.011, 5.695, 17.744], [-0.011, 11.597, 17.744], [-2.09, 8.6, 19.792], [2.065, 8.6, 19.792], [2.065, 5.676, 19.798], [-2.091, 5.676, 19.798], [-0.014, 10.082, 19.803], [-0.014, 4.181, 19.803], [-0.013, 11.548, 21.898], [-0.013, 5.647, 21.898], [-0.014, 2.714, 21.899], [-0.014, 8.616, 21.899], [-2.092, 7.132, 21.901], [2.064, 7.132, 21.901], [-2.091, 8.602, 24.004], [2.064, 8.602, 24.004], [2.064, 5.679, 24.001], [-2.092, 5.679, 24.001], [-0.015, 10.084, 23.997], [-0.015, 4.183, 23.997]]}, "structure_relaxed_in_r2scan": {"lattice_angstrom": [[4.156, 5.901, 0.0], [-4.156, 5.901, 0.0], [-0.023, 5.886, 41.668]], "species": ["Al", "Al", "Pt", "Pt", "Al", "Al", "Pt", "Pt", "Al", "Al", "Al", "Al", "Al", "Al", "As", "As", "As", "As", "In", "In", "Al", "Al", "As", "As", "As", "As", "In", "In", "Al", "As", "Al", "As", "As", "As", "In", "In", "Al", "As", "Al", "As", "As", "As", "In", "In", "Al", "As", "Al", "As", "As", "As", "In", "In", "Al", "Al", "As", "As", "As", "As", "In", "In", "Al", "Al", "As", "As", "Pt", "Pt", "Al", "Al", "Al", "Al", "Al", "Al", "Pt", "Pt", "Al", "Al", "Al", "Al", "Al", "Al", "Pt", "Pt", "Al", "Al", "Al", "Al", "Pt", "Pt", "Al", "Al", "Al", "Al", "Pt", "Pt"], "cartesian_positions_angstrom": [[0.006, 11.591, -15.634], [0.006, 5.69, -15.634], [2.084, 7.142, -15.585], [-2.072, 7.142, -15.585], [0.006, 2.737, -15.548], [0.006, 8.638, -15.548], [0.006, 10.219, -13.509], [0.006, 4.317, -13.509], [2.084, 5.655, -13.566], [-2.072, 5.655, -13.566], [2.084, 8.726, -13.559], [-2.072, 8.726, -13.559], [0.006, 11.728, -11.498], [0.006, 5.826, -11.498], [2.083, 7.311, -11.463], [-2.072, 7.311, -11.463], [0.004, 4.584, -9.352], [0.004, 10.485, -9.352], [2.082, 8.892, -9.338], [-2.074, 8.892, -9.338], [0.002, 11.809, -7.269], [0.002, 5.908, -7.27], [2.08, 7.258, -7.279], [-2.076, 7.258, -7.279], [0.0, 10.455, -5.194], [0.0, 4.554, -5.194], [2.078, 2.951, -5.194], [2.078, 8.852, -5.194], [4.156, 5.901, -3.117], [-2.078, 7.249, -3.117], [0.0, 5.901, -3.117], [2.078, 7.249, -3.117], [0.0, 10.455, -1.039], [0.0, 4.554, -1.039], [2.078, 2.951, -1.039], [2.078, 8.852, -1.039], [4.156, 5.901, 1.039], [-2.078, 7.249, 1.039], [0.0, 5.901, 1.039], [2.078, 7.249, 1.039], [0.0, 10.455, 3.117], [0.0, 4.554, 3.117], [2.078, 2.951, 3.117], [2.078, 8.852, 3.117], [4.156, 5.901, 5.194], [-2.078, 7.249, 5.194], [0.0, 5.901, 5.194], [2.078, 7.249, 5.194], [-0.003, 4.56, 7.273], [-0.003, 10.461, 7.273], [2.075, 8.849, 7.281], [-2.081, 8.849, 7.281], [-0.006, 11.808, 9.354], [-0.006, 5.906, 9.354], [-2.084, 7.256, 9.368], [2.072, 7.256, 9.368], [-0.008, 10.484, 11.438], [-0.008, 4.582, 11.438], [2.07, 8.888, 11.43], [-2.086, 8.888, 11.43], [-0.012, 5.817, 13.591], [-0.012, 11.718, 13.591], [2.066, 7.303, 13.554], [-2.09, 7.303, 13.554], [-0.014, 4.308, 15.603], [-0.014, 10.209, 15.603], [2.064, 5.645, 15.66], [-2.092, 5.645, 15.66], [2.064, 8.715, 15.654], [-2.092, 8.715, 15.654], [-0.015, 8.627, 17.643], [-0.015, 2.726, 17.643], [-2.093, 7.13, 17.682], [2.063, 7.13, 17.682], [-0.015, 5.677, 17.731], [-0.015, 11.578, 17.731], [-2.093, 8.605, 19.762], [2.062, 8.605, 19.762], [2.062, 5.676, 19.8], [-2.093, 5.676, 19.8], [-0.016, 10.088, 19.776], [-0.016, 4.187, 19.776], [-0.016, 11.55, 21.884], [-0.016, 5.648, 21.884], [-0.016, 2.715, 21.884], [-0.016, 8.616, 21.884], [-2.094, 7.149, 21.884], [2.062, 7.149, 21.884], [-2.095, 8.604, 24.005], [2.061, 8.604, 24.005], [2.061, 5.674, 23.966], [-2.095, 5.674, 23.966], [-0.017, 10.086, 23.991], [-0.017, 4.185, 23.991]]}}, {"contact_face": "(110)", "contact_strains_percent": [-0.1, -0.5], "area_angstrom2": 73.6, "formula": "Al60As39In21Pt21", "electron_barrier_eV": 0.55, "hole_barrier_eV": 0.81, "interface_energy_J_per_m2": 0.96, "k_mesh": [4, 4, 1], "largest_force_eV_per_angstrom": 0.112, "relaxation_settled": true, "thickest_mixed_layer_angstrom": 0.0, "contact_atoms": 63, "contact_atoms_over_3.6_angstrom_from_the_semiconductors": 45, "structure_from_the_learned_potential": {"lattice_angstrom": [[4.156, 5.901, 0.0], [-8.311, 5.901, 0.0], [4.146, -0.026, 42.178]], "species": ["Pt", "Al", "Al", "Al", "Pt", "Al", "Al", "Al", "Pt", "Al", "Al", "Pt", "Al", "Al", "Al", "Pt", "Pt", "Al", "As", "As", "In", "In", "As", "In", "Al", "Al", "Al", "As", "As", "As", "As", "As", "As", "In", "In", "In", "Al", "Al", "Al", "As", "As", "As", "As", "As", "As", "In", "In", "In", "Al", "As", "Al", "As", "Al", "As", "As", "As", "As", "In", "In", "In", "Al", "As", "Al", "As", "Al", "As", "As", "As", "As", "In", "In", "In", "Al", "As", "Al", "As", "Al", "As", "As", "As", "As", "In", "In", "In", "As", "Al", "Al", "Al", "As", "As", "As", "In", "In", "In", "As", "As", "Al", "Pt", "Al", "Al", "Pt", "Al", "Pt", "Al", "Al", "Pt", "Al", "Al", "Pt", "Al", "Al", "Al", "Al", "Pt", "Al", "Al", "Al", "Al", "Al", "Al", "Pt", "Pt", "Pt", "Al", "Al", "Al", "Al", "Al", "Al", "Pt", "Pt", "Pt", "Al", "Al", "Al", "Al", "Al", "Al", "Pt", "Pt", "Pt"], "cartesian_positions_angstrom": [[-5.705, 8.506, -17.979], [-0.841, 8.014, -17.963], [-3.614, 7.023, -17.956], [3.324, 5.05, -17.928], [-4.314, 4.571, -17.89], [-2.235, 3.102, -17.912], [-6.432, 6.031, -17.91], [0.5, 4.066, -17.893], [1.206, 6.51, -17.838], [2.694, 7.027, -15.951], [1.238, 2.018, -15.957], [-2.205, 7.571, -15.925], [-4.311, 8.944, -15.928], [-1.537, 10.05, -15.865], [-2.929, 5.169, -15.835], [-0.896, 3.525, -15.835], [-3.661, 11.423, -15.812], [-0.223, 6.026, -15.776], [0.238, 4.718, -13.605], [-4.175, 4.614, -13.589], [-6.053, 8.862, -13.566], [-2.074, 2.989, -13.504], [-3.919, 10.474, -13.459], [-2.011, 8.558, -13.444], [-4.215, 5.887, -11.457], [0.0, 5.86, -11.413], [-4.133, 11.841, -11.434], [2.077, 7.257, -11.467], [-6.227, 7.303, -11.462], [-2.084, 7.145, -11.309], [-4.165, 4.54, -9.374], [-4.145, 10.486, -9.354], [0.027, 4.528, -9.34], [-2.076, 2.957, -9.361], [-6.196, 8.855, -9.344], [-2.09, 8.86, -9.307], [-4.159, 5.886, -7.275], [0.005, 5.897, -7.267], [-4.153, 11.81, -7.261], [2.077, 7.252, -7.286], [-6.223, 7.245, -7.277], [-2.081, 7.231, -7.263], [-4.156, 4.554, -5.194], [-4.156, 10.455, -5.194], [0.0, 4.554, -5.194], [-2.078, 8.852, -5.194], [2.078, 2.951, -5.194], [-2.078, 2.951, -5.194], [-4.156, 5.901, -3.117], [-2.078, 7.249, -3.117], [4.156, 5.901, -3.117], [-6.233, 7.249, -3.117], [0.0, 5.901, -3.117], [2.078, 7.249, -3.117], [-4.156, 4.554, -1.039], [-4.156, 10.455, -1.039], [0.0, 4.554, -1.039], [-2.078, 8.852, -1.039], [2.078, 2.951, -1.039], [-2.078, 2.951, -1.039], [-4.156, 5.901, 1.039], [-2.078, 7.249, 1.039], [4.156, 5.901, 1.039], [-6.233, 7.249, 1.039], [0.0, 5.901, 1.039], [2.078, 7.249, 1.039], [-4.156, 4.554, 3.117], [-4.156, 10.455, 3.117], [0.0, 4.554, 3.117], [-2.078, 8.852, 3.117], [-6.233, 8.852, 3.117], [-2.078, 2.951, 3.117], [-4.156, 5.901, 5.194], [-2.078, 7.249, 5.194], [4.156, 5.901, 5.194], [-6.233, 7.249, 5.194], [0.0, 5.901, 5.194], [2.078, 7.249, 5.194], [-4.137, 10.431, 7.264], [-4.156, 4.582, 7.286], [-0.011, 4.548, 7.293], [-2.093, 2.971, 7.241], [-2.051, 8.852, 7.267], [-6.239, 8.856, 7.273], [2.061, 7.145, 9.233], [-4.165, 11.762, 9.337], [-4.146, 5.94, 9.36], [-0.068, 5.886, 9.38], [-6.247, 7.259, 9.387], [-2.082, 7.301, 9.384], [-3.922, 4.571, 11.381], [-2.016, 2.654, 11.368], [-6.228, 8.906, 11.412], [-1.898, 8.859, 11.488], [-0.027, 4.612, 11.518], [-3.917, 10.616, 11.529], [3.921, 6.016, 13.703], [-3.67, 5.51, 13.738], [1.221, 5.156, 13.762], [-1.546, 4.139, 13.793], [-5.06, 9.415, 13.755], [-0.169, 8.931, 13.853], [1.939, 7.562, 13.845], [-2.922, 7.91, 13.876], [-5.621, 7.017, 13.879], [-7.111, 6.495, 15.764], [-2.287, 6.017, 15.835], [-3.666, 9.951, 15.815], [-0.167, 4.556, 15.819], [-4.996, 5.031, 15.852], [1.911, 3.089, 15.833], [0.533, 7.009, 15.876], [-0.851, 2.096, 15.884], [-1.559, 8.489, 15.91], [-0.156, 8.975, 17.975], [-5.746, 7.001, 17.906], [1.206, 5.035, 17.94], [-2.949, 7.988, 17.964], [4.014, 6.01, 17.93], [-1.54, 4.07, 17.941], [-5.022, 9.462, 17.948], [1.925, 7.492, 17.977], [-3.637, 5.535, 17.966], [-3.648, 9.958, 20.052], [-0.849, 2.09, 20.052], [-2.247, 6.014, 20.053], [1.924, 3.064, 20.05], [0.525, 6.997, 20.05], [-5.016, 5.04, 20.052], [-0.161, 4.543, 20.053], [-1.558, 8.478, 20.054], [-7.089, 6.51, 20.053], [1.206, 5.028, 22.163], [-0.156, 8.97, 22.13], [-5.746, 6.995, 22.195], [-1.541, 4.064, 22.16], [-2.949, 7.983, 22.14], [4.013, 6.003, 22.169], [-3.637, 5.53, 22.141], [-5.023, 9.456, 22.156], [1.925, 7.486, 22.128]]}, "structure_relaxed_in_r2scan": {"lattice_angstrom": [[4.156, 5.901, 0.0], [-8.311, 5.901, 0.0], [4.146, -0.023, 42.133]], "species": ["Pt", "Al", "Al", "Al", "Pt", "Al", "Al", "Al", "Pt", "Al", "Al", "Pt", "Al", "Al", "Al", "Pt", "Pt", "Al", "As", "As", "In", "In", "As", "In", "Al", "Al", "Al", "As", "As", "As", "As", "As", "As", "In", "In", "In", "Al", "Al", "Al", "As", "As", "As", "As", "As", "As", "In", "In", "In", "Al", "As", "Al", "As", "Al", "As", "As", "As", "As", "In", "In", "In", "Al", "As", "Al", "As", "Al", "As", "As", "As", "As", "In", "In", "In", "Al", "As", "Al", "As", "Al", "As", "As", "As", "As", "In", "In", "In", "As", "Al", "Al", "Al", "As", "As", "As", "In", "In", "In", "As", "As", "Al", "Pt", "Al", "Al", "Pt", "Al", "Pt", "Al", "Al", "Pt", "Al", "Al", "Pt", "Al", "Al", "Al", "Al", "Pt", "Al", "Al", "Al", "Al", "Al", "Al", "Pt", "Pt", "Pt", "Al", "Al", "Al", "Al", "Al", "Al", "Pt", "Pt", "Pt", "Al", "Al", "Al", "Al", "Al", "Al", "Pt", "Pt", "Pt"], "cartesian_positions_angstrom": [[-5.696, 8.529, -17.968], [-0.825, 7.99, -17.954], [-3.632, 7.014, -17.947], [3.326, 5.078, -17.908], [-4.32, 4.552, -17.884], [-2.226, 3.093, -17.898], [-6.42, 6.042, -17.901], [0.496, 4.086, -17.885], [1.226, 6.516, -17.851], [2.634, 7.049, -15.872], [1.211, 2.042, -15.992], [-2.216, 7.562, -15.926], [-4.291, 8.955, -15.94], [-1.567, 10.035, -15.901], [-2.915, 5.157, -15.867], [-0.887, 3.553, -15.839], [-3.665, 11.446, -15.8], [-0.197, 6.042, -15.785], [0.213, 4.71, -13.603], [-4.166, 4.604, -13.609], [-6.079, 8.849, -13.571], [-2.101, 2.91, -13.53], [-3.944, 10.471, -13.456], [-2.019, 8.582, -13.45], [-4.196, 5.884, -11.473], [0.002, 5.863, -11.421], [-4.137, 11.848, -11.432], [2.074, 7.251, -11.428], [-6.218, 7.291, -11.452], [-2.075, 7.152, -11.316], [-4.165, 4.552, -9.37], [-4.146, 10.484, -9.354], [0.025, 4.534, -9.341], [-2.078, 2.964, -9.357], [-6.2, 8.853, -9.354], [-2.086, 8.863, -9.325], [-4.159, 5.895, -7.281], [0.005, 5.901, -7.275], [-4.152, 11.811, -7.27], [2.079, 7.258, -7.278], [-6.226, 7.254, -7.273], [-2.08, 7.244, -7.264], [-4.156, 4.554, -5.194], [-4.156, 10.455, -5.194], [0.0, 4.554, -5.194], [-2.078, 8.852, -5.194], [2.078, 2.951, -5.194], [-2.078, 2.951, -5.194], [-4.156, 5.901, -3.117], [-2.078, 7.249, -3.117], [4.156, 5.901, -3.117], [-6.233, 7.249, -3.117], [0.0, 5.901, -3.117], [2.078, 7.249, -3.117], [-4.156, 4.554, -1.039], [-4.156, 10.455, -1.039], [0.0, 4.554, -1.039], [-2.078, 8.852, -1.039], [2.078, 2.951, -1.039], [-2.078, 2.951, -1.039], [-4.156, 5.901, 1.039], [-2.078, 7.249, 1.039], [4.156, 5.901, 1.039], [-6.233, 7.249, 1.039], [0.0, 5.901, 1.039], [2.078, 7.249, 1.039], [-4.156, 4.554, 3.117], [-4.156, 10.455, 3.117], [0.0, 4.554, 3.117], [-2.078, 8.852, 3.117], [-6.233, 8.852, 3.117], [-2.078, 2.951, 3.117], [-4.156, 5.901, 5.194], [-2.078, 7.249, 5.194], [4.156, 5.901, 5.194], [-6.233, 7.249, 5.194], [0.0, 5.901, 5.194], [2.078, 7.249, 5.194], [-4.135, 10.432, 7.261], [-4.151, 4.577, 7.281], [-0.008, 4.554, 7.287], [-2.085, 2.965, 7.257], [-2.05, 8.846, 7.279], [-6.237, 8.857, 7.276], [2.079, 7.149, 9.245], [-4.157, 11.758, 9.346], [-4.141, 5.942, 9.361], [-0.042, 5.879, 9.398], [-6.241, 7.247, 9.353], [-2.066, 7.286, 9.38], [-3.948, 4.564, 11.385], [-2.02, 2.676, 11.382], [-6.259, 8.803, 11.459], [-1.927, 8.844, 11.502], [-0.012, 4.6, 11.537], [-3.949, 10.605, 11.531], [3.952, 6.031, 13.714], [-3.672, 5.532, 13.734], [1.234, 5.144, 13.8], [-1.573, 4.122, 13.833], [-5.048, 9.443, 13.774], [-0.144, 8.943, 13.875], [1.932, 7.552, 13.857], [-2.952, 7.932, 13.926], [-5.687, 7.036, 13.798], [-7.093, 6.504, 15.784], [-2.273, 6.027, 15.837], [-3.667, 9.975, 15.82], [-0.171, 4.536, 15.818], [-4.994, 5.065, 15.842], [1.924, 3.078, 15.83], [0.518, 6.999, 15.879], [-0.834, 2.072, 15.888], [-1.547, 8.514, 15.905], [-0.145, 8.976, 17.982], [-5.734, 7.009, 17.902], [1.212, 5.03, 17.929], [-2.961, 7.989, 17.937], [4.014, 6.011, 17.92], [-1.546, 4.066, 17.948], [-5.016, 9.467, 17.947], [1.927, 7.487, 17.959], [-3.636, 5.539, 17.947], [-3.628, 9.958, 20.037], [-0.839, 2.102, 20.036], [-2.244, 6.003, 20.036], [1.915, 3.069, 20.034], [0.522, 6.999, 20.035], [-5.021, 5.03, 20.035], [-0.155, 4.559, 20.035], [-1.568, 8.462, 20.036], [-7.09, 6.51, 20.035], [1.211, 5.026, 22.142], [-0.146, 8.972, 22.092], [-5.735, 7.004, 22.17], [-1.547, 4.061, 22.12], [-2.962, 7.984, 22.134], [4.013, 6.005, 22.148], [-3.637, 5.534, 22.123], [-5.018, 9.462, 22.123], [1.926, 7.482, 22.111]]}}], "run_times": ["structure search with the learned potential PET-MAD, 3 runs (94 to 141 atoms): 325 to 619 s each on 16 vCPUs (AMD EPYC).", "r²SCAN relaxation in our DFT code, 2 runs (94 to 141 atoms): 75 to 134 s each on 16 vCPUs (AMD EPYC).", "r²SCAN single point in our DFT code (94 atoms): 229 s on 16 vCPUs (AMD EPYC).", "r²SCAN single point in our DFT code (141 atoms): 204 s on 16 vCPUs (AMD EPYC)."]}